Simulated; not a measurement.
{"formula": "SrCuPuS4", "space_group": "P2_1/m", "property": "magnetic ground state among collinear orders", "method": {"name": "r²SCAN", "program": "dft", "known_error": "On compounds of Ce, Yb and the actinides in our tests, it told rightly whether a magnet has a net moment or is an antiferromagnet in 29 of 41, and gave moments to 30 of 43 that have no magnetic order."}, "notes": ["The moments are spins alone, and a site's is that within a sphere whose radius is about 0.4 of its atom's shortest bond.", "A label such as S1 counts that element's sites, in the structure's order.", "The values with spin–orbit coupling rest on a further run, with no atom moved and the spins started along c. All the others leave it out. A small change in an actinide's spin doesn't show that the coupling matters little.", "The polarisation is averaged over about 0.1 eV.", "A partly filled 5f shell has several states in r²SCAN, and a calculation can end in one that is up to 0.1 eV per atom above the lowest, with another gap and another ranking of the magnetic orders.", "The moments on plutonium are the spins alone, without the orbital moment, which opposes the spin and is usually as large or larger. The real moments on plutonium, and their order, may be quite different, or they may vanish. With five 5f electrons plutonium's real moment is about 1 μB at most, and with six it is zero, so a larger spin here doesn't mean a larger real moment.", "r²SCAN puts the filled 5f levels of plutonium too high and the empty ones too low, which can close a gap, and then makes its magnetic order and spin polarisation unreliable.", "r²SCAN can give a metal moments that are too large, or that the real one lacks, and can choose the wrong order."], "caution": "Some of these results are doubtful; see the notes after them.", "structure": {"cell": {"a": 6.725, "b": 5.574, "c": 8.357, "beta": 107.51}, "sites": [["Sr", "2e", 0.2305, 0.25, 0.4362], ["Cu", "2e", 0.7455, 0.25, 0.8136], ["Pu", "2e", 0.2345, 0.25, 0.935], ["S", "2e", 0.9231, 0.25, 0.0891], ["S", "2e", 0.9359, 0.25, 0.6338], ["S", "4f", 0.4838, 0.5173, 0.7688]], "relaxed_in": "r²SCAN", "starting_structure": "a calculated one from the Alexandria database"}, "values": {"magnetic_order": "ferromagnetic", "kind_of_order_is_decided_in_this_method": false, "net_moment_μB_per_formula_unit": 4.2, "magnetisation_T": 0.33, "site_moments_μB": {"Cu": -0.1, "Pu": 4.3, "S1": -0.08, "S2": -0.06, "S3": -0.06}, "spin_polarisation_at_fermi_level_percent": 77, "with_spin_orbit": {"sizes_of_spin_moments_μB": {"Pu": 4.05}, "net_spin_moment_μB_per_formula_unit": 3.88}, "without_it_on_the_same_k_points": {"sizes_of_spin_moments_μB": {"Pu": 4.29}, "net_spin_moment_μB_per_formula_unit": 4.06}, "list_of_orders_from_another_structure_or_filling": [{"order": "spins opposed in half of the Pu–Pu pairs at 4.42 Å, half at 4.55 Å, all at 5.57 Å, all at 6.74 Å and half at 7.54 Å", "energy_meV_per_magnetic_atom": -16.0}, {"order": "spins opposed in half of the Pu–Pu pairs at 4.42 Å, half at 4.55 Å, all at 5.57 Å, none at 6.74 Å and half at 7.54 Å", "energy_meV_per_magnetic_atom": -2.9}, {"order": "parallel spins", "energy_meV_per_magnetic_atom": 0}, {"order": "spins opposed in none of the Pu–Pu pairs at 4.42 Å, none at 4.55 Å, none at 5.57 Å, none at 6.74 Å and all at 7.54 Å", "energy_meV_per_magnetic_atom": 0.9}]}, "ground_state": {"method": "r²SCAN", "program": "dft", "energy_above_hull_meV_per_atom": 40}, "notes_on_the_results": {"notes": ["By their coarse meshes of k-points, the list's energies can be several meV off.", "The runs in the list of orders had another structure, spin state or filling of the orbitals than the ground state, so their energies don't measure the coupling of its spins.", "The magnetic order is undecided, since an order that lay near or below parallel spins in rougher runs has no final run on this structure. The values are for the lowest that has one.", "This is the lowest state found from ten collinear starts. The list's distances and energies, per Pu, are from rougher runs with fewer k-points, on the structure to which parallel spins first relaxed. With the two compared states relaxed and with the full k-points, the best other state lies 21 meV per Pu higher. The list leaves out further states, from +13.8 up.", "Parallel spins gain 36 meV per Pu by a distortion that changes the crystal's symmetry, to which an opposed order led. Much of that gain may come from another filling of the f orbitals, and not from the atoms' moves.", "A distortion to a lower symmetry strains the crystal by up to 0.6% and shifts atoms by up to 0.07 Å, which is averaged out in the structure that is given. Before that averaging, Pu has 8 S at 2.71 to 3.02 Å.", "Another order, which lay 2.9 meV per Pu below parallel spins in the rougher runs, has no final run on this state's structure. So their lead may be smaller."]}}